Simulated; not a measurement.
{"formula": "La2InSn", "space_group": "Amm2", "property": "plasma frequency and Fermi velocity", "method": {"name": "r²SCAN", "program": "The DFT code and BoltzTraP2 26.3.1", "known_error": "In our tests on 28 metals, its plasma frequencies missed the measured ones by 13% in the median and were mostly too high, most of all in the magnets Fe and FeSn, at 1.7 and 2.6 times the measured."}, "notes": ["BoltzTraP2 interpolated the bands from 268 irreducible k-points. The sums over the Fermi surface are at 300 K, without spin–orbit coupling. The plasma frequency is Drude's, unscreened. All electrons are taken to have one mean free path λ, which isn't calculated. Correlations that make electrons heavier are left out.", "These are the figures of the magnetic order that is given, and can change much with that order.", "The remaining notes are on the crystal's structure and ground state.", "r²SCAN can give a metal moments that are too large, or that the real one lacks, and can choose the wrong order."], "structure": {"cell": {"a": 4.515, "b": 4.8, "c": 12.073}, "sites": [["La", "2a", 0, 0, 0], ["La", "2b", 0.5, 0, 0.279], ["In", "2a", 0, 0, 0.7191], ["Sn", "2b", 0.5, 0, 0.561]], "relaxed_in": "r²SCAN", "starting_structure": "a calculated one from the Alexandria database"}, "values": {"plasma_frequency_eV": 2.5, "rms_fermi_velocity_1e5_m_per_s": 3.85, "resistivity_times_mean_free_path_1e-16_ohm_m2": 33.2, "lowest_plasma_frequency_eV": 1.76, "highest_plasma_frequency_eV": 3.44, "resistivity_times_mean_free_path_along_best_axis_1e-16_ohm_m2": 18.0, "resistivity_times_mean_free_path_along_worst_axis_1e-16_ohm_m2": 60.3, "spin_polarisation_of_current_percent": 65}, "ground_state": {"method": "r²SCAN", "program": "dft", "energy_above_hull_meV_per_atom": 9, "magnetic_order": "ferromagnetic", "kind_of_order_is_decided_in_this_method": false}, "notes_on_the_results": {"notes": ["The plasma frequency is 3.44 eV along a, 1.94 along c and 1.76 along b, with a root mean square of 2.50.", "The resistivity times λ is 18.0 × 10⁻¹⁶ Ω m² along a, 55.4 along c and 60.3 along b, with a harmonic mean of 33.2.", "The mean plasma frequency is 2.27 eV for the majority spin and 1.05 eV for the minority spin, which add in squares. In these sums the two spins have 0.30 and 0.23 states per eV and atom, with root-mean-square velocities of 4.65 and 2.45 × 10⁵ m/s. With one relaxation time, the current's spin polarisation is 65%, in favour of the majority spin."]}, "run_times": {"this_property": ["r²SCAN single point with band energies, 3 runs (4 atoms, 1,600 k-points, spin-polarised): from 24 s (bands at 268 k-points) to 42 s (bands at 320 k-points) on 16 vCPUs (AMD EPYC), summing to 92 s.", "BoltzTraP2, band interpolation and Boltzmann transport, 2 runs (4 atoms, 6 bands): 4 s (106 irreducible k-points) and 4 s (268 irreducible k-points) on 4 vCPUs (AMD EPYC).", "Together these used 25 vCPU-minutes."]}}